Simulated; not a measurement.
{"material": "TiC on SiGe(110)", "family": "metallic compounds on silicon and germanium", "design": {"semiconductor": "SiGe", "face": "(110)", "contact": "TiC"}, "name": "TiC on SiGe(110)", "semiconductor": "SiGe", "semiconductor_face": "(110)", "contact": "TiC", "contact_structure": "rock salt", "contact_space_group": "Fm-3m", "spin": "none, so any magnetic order is left out", "terminating_element": null, "segregated_element": null, "method": "Periodic cells of alternating semiconductor and contact, each with two interfaces and its own orientation of the contact, which takes the strain. The learned potential PET-MAD chose each cell's endings and arrangement. Our DFT code then relaxed all but the semiconductor's middle in r²SCAN (PAW, 480 eV). A barrier joins r²SCAN's Fermi level to the bulk's HSE06 band edges through the electrostatic potential in that middle, with spin–orbit coupling in the valence edge. It and the interface energy are means of the cell's two interfaces. The interface energy is against the bulk semiconductor and the strained contact, whose strain energy is the learned potential's, at the chemical potentials given, which are in the middle of any range that is left free, and against the pure element for any added atoms. That with no reservoir has each cell at the potentials that favour it least, of those that the two crystals allow. A relaxation has settled once its forces are under 0.12 eV/Å and the next step promises under 0.03 eV, or once they are under 0.35 eV/Å and two steps have gained under 0.03 eV.", "check_against_measurements": {"summary": "This method failed its comparison with measurements on such contacts. Against published barriers of 12 compound contacts on Si and Ge, half of them sputtered nitrides and most with one reading, it was 0.30 eV off (root mean square). The difference between two contacts was 0.36 eV off, which is worse than the 0.26 eV of predicting none, and had the right sign in only 7 of 18 pairs that differ by 0.2 eV or more. Three of the nitrides, including the worst miss, had an amorphous layer at the interface, which the calculation lacks, but it fails without them too. SiGe and interface energies are unchecked. So these values are this method's, and aren't known to be a real contact's.", "properties": {}}, "notes": ["every interface is clean and at 0 K; the search lets the outer 3 to 4 Å of each crystal mix, which for a reactive metal can take up most or all of the contact, as that may be only 11 Å thick", "the search is short and can miss the lowest arrangement, and the barriers have no image lowering or band bending", "the k-mesh is shifted to leave out the zone's centre, so states at a band's very edge aren't sampled; a negative barrier means that the Fermi level lies in the band, and its size is rough", "VASP supplied the band edges' small steps from the k-mesh to the true extrema, and the spin–orbit shift", "SiGe is an ordered crystal, which stands for the alloy with equal parts"], "electron_barrier_eV": 0.64, "hole_barrier_eV": 0.4, "hse06_band_gap_eV": 1.03, "interface_energy_J_per_m2": 0.58, "interface_energy_with_no_reservoir_J_per_m2": 1.61, "values_are": "means over the cells", "cells_without_a_result": 0, "barrier_standard_error_eV": 0.1, "barrier_standard_error_is": "from the 0.14 eV by which such a contact's cells usually scatter", "chemical_potentials_against_the_elements_eV": {"Si": 0.01, "Ge": 0.01, "Ti": -1.04, "C": -1.04}, "cells": [{"contact_face": "(111)", "contact_strains_percent": [4.6, 2.5], "area_angstrom2": 87.0, "formula": "C50Ge61Si60Ti60", "electron_barrier_eV": 0.66, "hole_barrier_eV": 0.37, "interface_energy_J_per_m2": 0.43, "k_mesh": [6, 2, 1], "largest_force_eV_per_angstrom": 0.088, "relaxation_settled": true, "thickest_mixed_layer_angstrom": 0.0, "contact_atoms": 110, "contact_atoms_over_3.6_angstrom_from_the_semiconductors": 74, "structure_from_the_learned_potential": {"lattice_angstrom": [[0.0, 5.545, 0.0], [-15.682, 0.0, 0.0], [-2.472, 0.281, 44.034]], "species": ["Ti", "Ti", "Ti", "Ti", "Ti", "Ti", "Ti", "Ti", "Ti", "Ti", "C", "C", "C", "C", "C", "C", "C", "C", "C", "C", "Ti", "Ti", "Ti", "Ti", "Ti", "Ti", "Ti", "Ti", "Ti", "Ti", "Ge", "Ge", "Si", "Si", "Ge", "Si", "Ge", "Ge", "Si", "Si", "Ge", "Si", "Ge", "Si", "Si", "Ge", "Ge", "Ge", "Si", "Si", "Ge", "Si", "Ge", "Si", "Ge", "Si", "Ge", "Ge", "Si", "Si", "Si", "Ge", "Ge", "Si", "Si", "Si", "Si", "Ge", "Ge", "Ge", "Ge", "Si", "Si", "Si", "Si", "Ge", "Ge", "Ge", "Ge", "Si", "Si", "Si", "Si", "Ge", "Ge", "Ge", "Ge", "Si", "Si", "Si", "Si", "Ge", "Ge", "Ge", "Ge", "Si", "Si", "Si", "Si", "Ge", "Ge", "Ge", "Ge", "Si", "Si", "Si", "Si", "Ge", "Ge", "Ge", "Ge", "Si", "Si", "Si", "Si", "Ge", "Ge", "Ge", "Ge", "Si", "Ge", "Ge", "Si", "Ge", "Ge", "Si", "Si", "Ge", "Ge", "Si", "Si", "Si", "Si", "Ge", "Ge", "Si", "Si", "Ge", "Ge", "Ge", "Ge", "Si", "Si", "Ge", "Ge", "Si", "Si", "Si", "Si", "Ge", "Ge", "Ti", "Ti", "Ti", "Ti", "Ti", "Ti", "Ti", "Ti", "Ti", "Ti", "C", "C", "C", "C", "C", "C", "C", "C", "C", "C", "Ti", "Ti", "Ti", "Ti", "Ti", "Ti", "Ti", "Ti", "Ti", "Ti", "C", "C", "C", "C", "C", "C", "C", "C", "C", "C", "Ti", "Ti", "Ti", "Ti", "Ti", "Ti", "Ti", "Ti", "Ti", "Ti", "C", "C", "C", "C", "C", "C", "C", "C", "C", "C", "Ti", "Ti", "Ti", "Ti", "Ti", "Ti", "Ti", "Ti", "Ti", "Ti", "C", "C", "C", "C", "C", "C", "C", "C", "C", "C"], "cartesian_positions_angstrom": [[-5.767, 4.899, -18.488], [-4.189, 2.166, -18.48], [-7.337, 2.167, -18.47], [-2.62, 4.899, -18.425], [-1.059, 2.148, -18.374], [-8.901, 4.913, -18.399], [-10.457, 2.147, -18.35], [-15.17, 4.9, -18.317], [-13.602, 2.141, -18.303], [-12.031, 4.904, -18.311], [-5.767, 3.088, -17.194], [-4.194, 0.262, -17.184], [-7.317, 0.283, -17.157], [-2.657, 3.061, -17.048], [-1.093, 0.258, -17.01], [-8.873, 3.067, -17.028], [-10.422, 0.274, -16.978], [-13.607, 0.269, -16.926], [-15.188, 3.07, -16.911], [-12.022, 3.073, -16.903], [-5.744, 1.211, -16.254], [-2.7, 1.185, -16.112], [-4.266, 4.029, -16.083], [-8.784, 1.212, -16.046], [-7.267, 4.015, -16.054], [-15.234, 1.205, -15.946], [-11.986, 1.209, -15.931], [-1.146, 3.971, -15.93], [-10.389, 3.983, -15.911], [-13.606, 4.0, -15.879], [-6.187, 2.315, -14.073], [-5.774, 5.285, -14.044], [-3.089, 5.128, -14.001], [-8.544, 5.107, -13.964], [-13.639, 1.432, -13.8], [-15.527, 5.253, -13.804], [-1.537, 1.578, -13.823], [-10.089, 1.581, -13.812], [-11.759, 5.238, -13.797], [-5.914, 3.039, -11.86], [-3.747, 4.188, -11.841], [-13.687, 2.674, -11.744], [-8.016, 4.228, -11.76], [-1.834, 2.718, -11.743], [-9.875, 2.715, -11.714], [-15.585, 4.113, -11.698], [-11.792, 4.115, -11.683], [-5.877, 1.444, -9.975], [-3.897, 0.043, -9.889], [-7.865, 0.069, -9.835], [-1.905, 1.358, -9.787], [-15.642, 5.513, -9.762], [-13.708, 1.36, -9.749], [-11.777, 5.516, -9.748], [-9.846, 1.375, -9.751], [-5.872, 2.757, -7.928], [-3.93, 4.18, -7.91], [-7.815, 4.177, -7.887], [-1.968, 2.778, -7.852], [-9.789, 2.793, -7.826], [-13.718, 2.762, -7.808], [0.006, 4.138, -7.81], [-11.761, 4.143, -7.798], [-11.752, 0.01, -5.866], [-7.822, -0.005, -5.898], [-3.93, -0.009, -5.908], [-0.011, 0.004, -5.873], [-13.722, 1.372, -5.863], [-9.78, 1.387, -5.879], [-5.873, 1.402, -5.917], [-1.975, 1.389, -5.888], [-9.802, 2.772, -3.921], [-5.881, 2.772, -3.921], [-1.96, 2.772, -3.921], [-13.722, 2.772, -3.921], [-11.762, 4.158, -3.921], [-7.841, 4.158, -3.921], [-3.921, 4.158, -3.921], [0.0, 4.158, -3.921], [-7.841, 0.0, -1.96], [-3.921, 0.0, -1.96], [0.0, 0.0, -1.96], [-11.762, 0.0, -1.96], [-9.802, 1.386, -1.96], [-5.881, 1.386, -1.96], [-1.96, 1.386, -1.96], [-13.722, 1.386, -1.96], [-5.881, 2.772, 0.0], [-1.96, 2.772, 0.0], [-13.722, 2.772, 0.0], [-9.802, 2.772, 0.0], [-7.841, 4.158, 0.0], [-3.921, 4.158, 0.0], [0.0, 4.158, 0.0], [-11.762, 4.158, 0.0], [-3.921, 0.0, 1.96], [0.0, 0.0, 1.96], [-11.762, 0.0, 1.96], [-7.841, 0.0, 1.96], [-5.881, 1.386, 1.96], [-1.96, 1.386, 1.96], [-13.722, 1.386, 1.96], [-9.802, 1.386, 1.96], [-1.96, 2.772, 3.921], [-13.722, 2.772, 3.921], [-9.802, 2.772, 3.921], [-5.881, 2.772, 3.921], [-3.921, 4.158, 3.921], [0.0, 4.158, 3.921], [-11.762, 4.158, 3.921], [-7.841, 4.158, 3.921], [-0.003, -0.009, 5.891], [-11.768, 0.002, 5.883], [-7.843, 0.002, 5.883], [-3.925, -0.009, 5.892], [-1.962, 1.38, 5.877], [-13.723, 1.384, 5.888], [-9.804, 1.392, 5.883], [-5.884, 1.384, 5.888], [-9.808, 2.813, 7.823], [-3.939, 4.131, 7.849], [-15.672, 4.132, 7.849], [-1.966, 2.747, 7.848], [-7.838, 4.18, 7.858], [-11.774, 4.18, 7.859], [-13.722, 2.758, 7.864], [-5.892, 2.757, 7.863], [-1.967, 1.236, 9.72], [-9.809, 1.464, 9.79], [-7.86, 0.069, 9.798], [-11.76, 0.068, 9.8], [-3.952, 5.477, 9.835], [-15.666, 5.477, 9.837], [-13.731, 1.4, 9.857], [-5.885, 1.4, 9.856], [-1.97, 2.506, 11.685], [-9.812, 2.945, 11.696], [-3.86, 3.994, 11.731], [-0.077, 3.993, 11.732], [-7.851, 4.319, 11.798], [-11.769, 4.32, 11.802], [-13.682, 2.83, 11.818], [-5.939, 2.832, 11.815], [-9.802, 1.828, 13.744], [-1.967, 1.422, 13.84], [-11.637, 0.067, 13.875], [-7.981, 0.066, 13.87], [-3.184, 4.742, 13.888], [-0.744, 4.746, 13.892], [-13.47, 1.858, 13.958], [-6.136, 1.855, 13.953], [-8.204, 3.359, 15.88], [-11.407, 3.358, 15.887], [-1.96, 3.377, 15.929], [-9.808, 0.538, 15.932], [-5.048, 3.356, 15.964], [-14.557, 3.356, 15.975], [-3.536, 0.622, 16.001], [-0.384, 0.626, 16.006], [-6.65, 0.588, 16.046], [-12.96, 0.588, 16.055], [-9.805, 4.235, 16.912], [-6.643, 4.244, 16.951], [-12.964, 4.245, 16.963], [-11.372, 1.522, 16.966], [-8.239, 1.522, 16.959], [-1.958, 1.513, 17.043], [-3.509, 4.302, 17.039], [-0.408, 4.303, 17.046], [-5.08, 1.547, 17.043], [-14.525, 1.548, 17.055], [-9.806, 2.426, 18.285], [-1.958, 5.202, 18.363], [-3.515, 2.448, 18.355], [-0.404, 2.449, 18.364], [-6.659, 2.443, 18.333], [-12.949, 2.444, 18.349], [-8.24, 5.184, 18.326], [-11.373, 5.185, 18.336], [-5.072, 5.198, 18.359], [-14.532, 5.199, 18.374], [-12.939, 0.576, 19.514], [-11.374, 3.357, 19.5], [-0.389, 0.584, 19.556], [-14.508, 3.36, 19.546], [-3.523, 0.585, 19.542], [-1.955, 3.36, 19.556], [-6.669, 0.576, 19.494], [-5.092, 3.36, 19.525], [-9.807, 0.571, 19.48], [-8.239, 3.356, 19.486], [-0.39, 4.282, 20.809], [-14.507, 1.506, 20.794], [-3.519, 4.281, 20.791], [-1.954, 1.505, 20.797], [-6.661, 4.282, 20.75], [-5.093, 1.504, 20.764], [-9.808, 4.271, 20.743], [-8.235, 1.497, 20.729], [-12.946, 4.283, 20.78], [-11.378, 1.499, 20.751], [-14.51, 5.198, 22.032], [-12.949, 2.423, 22.007], [-1.949, 5.198, 22.034], [-0.387, 2.424, 22.038], [-5.086, 5.2, 21.989], [-3.514, 2.425, 22.011], [-8.238, 5.199, 21.958], [-6.662, 2.424, 21.963], [-11.384, 5.199, 21.985], [-9.813, 2.424, 21.958], [-1.946, 3.349, 23.26], [-0.388, 0.581, 23.275], [-5.083, 3.345, 23.199], [-3.514, 0.582, 23.237], [-8.236, 3.34, 23.158], [-6.661, 0.582, 23.181], [-11.388, 3.35, 23.202], [-9.81, 0.582, 23.179], [-14.511, 3.349, 23.263], [-12.95, 0.581, 23.241], [-0.387, 4.261, 24.545], [-14.511, 1.495, 24.542], [-3.509, 4.26, 24.495], [-1.948, 1.495, 24.536], [-6.653, 4.269, 24.409], [-5.076, 1.501, 24.453], [-9.821, 4.272, 24.416], [-8.237, 1.508, 24.403], [-12.953, 4.264, 24.506], [-11.392, 1.502, 24.461]]}, "structure_relaxed_in_r2scan": {"lattice_angstrom": [[0.0, 5.545, 0.0], [-15.682, 0.0, 0.0], [-2.37, 0.412, 43.883]], "species": ["Ti", "Ti", "Ti", "Ti", "Ti", "Ti", "Ti", "Ti", "Ti", "Ti", "C", "C", "C", "C", "C", "C", "C", "C", "C", "C", "Ti", "Ti", "Ti", "Ti", "Ti", "Ti", "Ti", "Ti", "Ti", "Ti", "Ge", "Ge", "Si", "Si", "Ge", "Si", "Ge", "Ge", "Si", "Si", "Ge", "Si", "Ge", "Si", "Si", "Ge", "Ge", "Ge", "Si", "Si", "Ge", "Si", "Ge", "Si", "Ge", "Si", "Ge", "Ge", "Si", "Si", "Si", "Ge", "Ge", "Si", "Si", "Si", "Si", "Ge", "Ge", "Ge", "Ge", "Si", "Si", "Si", "Si", "Ge", "Ge", "Ge", "Ge", "Si", "Si", "Si", "Si", "Ge", "Ge", "Ge", "Ge", "Si", "Si", "Si", "Si", "Ge", "Ge", "Ge", "Ge", "Si", "Si", "Si", "Si", "Ge", "Ge", "Ge", "Ge", "Si", "Si", "Si", "Si", "Ge", "Ge", "Ge", "Ge", "Si", "Si", "Si", "Si", "Ge", "Ge", "Ge", "Ge", "Si", "Ge", "Ge", "Si", "Ge", "Ge", "Si", "Si", "Ge", "Ge", "Si", "Si", "Si", "Si", "Ge", "Ge", "Si", "Si", "Ge", "Ge", "Ge", "Ge", "Si", "Si", "Ge", "Ge", "Si", "Si", "Si", "Si", "Ge", "Ge", "Ti", "Ti", "Ti", "Ti", "Ti", "Ti", "Ti", "Ti", "Ti", "Ti", "C", "C", "C", "C", "C", "C", "C", "C", "C", "C", "Ti", "Ti", "Ti", "Ti", "Ti", "Ti", "Ti", "Ti", "Ti", "Ti", "C", "C", "C", "C", "C", "C", "C", "C", "C", "C", "Ti", "Ti", "Ti", "Ti", "Ti", "Ti", "Ti", "Ti", "Ti", "Ti", "C", "C", "C", "C", "C", "C", "C", "C", "C", "C", "Ti", "Ti", "Ti", "Ti", "Ti", "Ti", "Ti", "Ti", "Ti", "Ti", "C", "C", "C", "C", "C", "C", "C", "C", "C", "C"], "cartesian_positions_angstrom": [[-5.865, 4.817, -18.438], [-4.298, 2.089, -18.422], [-7.432, 2.088, -18.424], [-2.715, 4.829, -18.374], [-1.155, 2.056, -18.323], [-9.011, 4.83, -18.376], [-10.567, 2.056, -18.328], [-15.27, 4.827, -18.276], [-13.703, 2.053, -18.268], [-12.135, 4.827, -18.279], [-5.865, 3.014, -17.127], [-4.305, 0.19, -17.095], [-7.422, 0.194, -17.096], [-2.765, 2.987, -16.994], [-1.199, 0.203, -16.964], [-8.963, 2.984, -16.994], [-10.524, 0.204, -16.964], [-13.704, 0.19, -16.873], [-15.28, 2.987, -16.876], [-12.129, 2.988, -16.877], [-5.863, 1.125, -16.172], [-2.81, 1.122, -16.04], [-4.35, 3.944, -16.016], [-8.914, 1.126, -16.034], [-7.379, 3.943, -16.016], [-15.307, 1.128, -15.865], [-12.101, 1.128, -15.866], [-1.234, 3.893, -15.903], [-10.494, 3.895, -15.903], [-13.7, 3.885, -15.828], [-5.924, 2.392, -14.071], [-5.88, 5.257, -13.922], [-2.828, 5.017, -13.964], [-8.904, 5.01, -13.959], [-13.703, 1.703, -13.892], [-15.952, 5.157, -13.791], [-1.62, 1.741, -13.822], [-10.121, 1.732, -13.818], [-11.481, 5.149, -13.79], [-5.884, 3.003, -11.827], [-3.761, 4.201, -11.82], [-13.714, 2.714, -11.734], [-8.0, 4.208, -11.802], [-1.849, 2.729, -11.656], [-9.903, 2.725, -11.652], [-15.619, 4.15, -11.65], [-11.811, 4.151, -11.654], [-5.876, 1.415, -9.946], [-3.896, 0.025, -9.85], [-7.862, 0.035, -9.841], [-1.919, 1.345, -9.734], [-15.644, 5.531, -9.718], [-13.716, 1.382, -9.745], [-11.791, 5.529, -9.721], [-9.84, 1.347, -9.73], [-5.876, 2.746, -7.916], [-3.932, 4.159, -7.888], [-7.82, 4.159, -7.885], [-1.959, 2.782, -7.825], [-9.795, 2.785, -7.824], [-13.72, 2.766, -7.797], [0.011, 4.141, -7.785], [-11.768, 4.14, -7.787], [-11.753, 0.008, -5.863], [-7.826, -0.009, -5.901], [-3.931, -0.01, -5.903], [-0.006, 0.009, -5.861], [-13.72, 1.372, -5.858], [-9.784, 1.386, -5.875], [-5.879, 1.398, -5.908], [-1.974, 1.385, -5.875], [-9.802, 2.772, -3.921], [-5.881, 2.772, -3.921], [-1.96, 2.772, -3.921], [-13.722, 2.772, -3.921], [-11.762, 4.158, -3.921], [-7.841, 4.158, -3.921], [-3.921, 4.158, -3.921], [0.0, 4.158, -3.921], [-7.841, 0.0, -1.96], [-3.921, 0.0, -1.96], [0.0, 0.0, -1.96], [-11.762, 0.0, -1.96], [-9.802, 1.386, -1.96], [-5.881, 1.386, -1.96], [-1.96, 1.386, -1.96], [-13.722, 1.386, -1.96], [-5.881, 2.772, 0.0], [-1.96, 2.772, 0.0], [-13.722, 2.772, 0.0], [-9.802, 2.772, 0.0], [-7.841, 4.158, 0.0], [-3.921, 4.158, 0.0], [0.0, 4.158, 0.0], [-11.762, 4.158, 0.0], [-3.921, 0.0, 1.96], [0.0, 0.0, 1.96], [-11.762, 0.0, 1.96], [-7.841, 0.0, 1.96], [-5.881, 1.386, 1.96], [-1.96, 1.386, 1.96], [-13.722, 1.386, 1.96], [-9.802, 1.386, 1.96], [-1.96, 2.772, 3.921], [-13.722, 2.772, 3.921], [-9.802, 2.772, 3.921], [-5.881, 2.772, 3.921], [-3.921, 4.158, 3.921], [0.0, 4.158, 3.921], [-11.762, 4.158, 3.921], [-7.841, 4.158, 3.921], [0.001, -0.006, 5.886], [-11.764, 0.002, 5.877], [-7.84, 0.003, 5.877], [-3.922, -0.005, 5.886], [-1.96, 1.382, 5.874], [-13.72, 1.384, 5.882], [-9.802, 1.388, 5.877], [-5.883, 1.384, 5.882], [-9.802, 2.807, 7.811], [-3.936, 4.135, 7.838], [-15.668, 4.135, 7.838], [-1.961, 2.755, 7.838], [-7.837, 4.176, 7.845], [-11.767, 4.176, 7.845], [-13.716, 2.763, 7.847], [-5.888, 2.763, 7.847], [-1.961, 1.253, 9.71], [-9.803, 1.454, 9.77], [-7.854, 0.059, 9.783], [-11.752, 0.058, 9.784], [-3.943, 5.49, 9.812], [-15.661, 5.49, 9.812], [-13.722, 1.398, 9.828], [-5.882, 1.398, 9.827], [-1.961, 2.551, 11.657], [-9.803, 2.923, 11.669], [-3.86, 4.014, 11.711], [-0.062, 4.014, 11.71], [-7.844, 4.305, 11.788], [-11.762, 4.304, 11.79], [-13.675, 2.818, 11.78], [-5.931, 2.82, 11.778], [-9.804, 1.792, 13.716], [-1.96, 1.468, 13.834], [-11.64, 0.05, 13.855], [-7.971, 0.051, 13.853], [-3.178, 4.764, 13.867], [-0.741, 4.763, 13.867], [-13.534, 1.818, 13.923], [-6.08, 1.822, 13.919], [-8.211, 3.396, 15.87], [-11.392, 3.397, 15.876], [-1.956, 3.403, 15.943], [-9.803, 0.563, 15.91], [-5.058, 3.369, 15.957], [-14.542, 3.37, 15.962], [-3.535, 0.639, 15.983], [-0.379, 0.641, 15.984], [-6.628, 0.612, 16.018], [-12.972, 0.614, 16.023], [-9.802, 4.27, 16.903], [-6.642, 4.275, 16.924], [-12.961, 4.277, 16.931], [-11.379, 1.544, 16.93], [-8.226, 1.543, 16.923], [-1.957, 1.548, 17.007], [-3.505, 4.332, 17.014], [-0.409, 4.335, 17.018], [-5.074, 1.58, 17.014], [-14.524, 1.581, 17.022], [-9.803, 2.457, 18.277], [-1.955, 5.236, 18.353], [-3.512, 2.477, 18.35], [-0.399, 2.478, 18.355], [-6.667, 2.469, 18.323], [-12.938, 2.469, 18.335], [-8.238, 5.221, 18.306], [-11.37, 5.224, 18.313], [-5.065, 5.227, 18.346], [-14.532, 5.229, 18.356], [-12.937, 0.614, 19.463], [-11.374, 3.387, 19.448], [-0.388, 0.624, 19.501], [-14.507, 3.394, 19.493], [-3.524, 0.623, 19.492], [-1.954, 3.397, 19.504], [-6.666, 0.613, 19.448], [-5.092, 3.394, 19.479], [-9.805, 0.608, 19.43], [-8.234, 3.386, 19.441], [-0.391, 4.315, 20.763], [-14.512, 1.546, 20.751], [-3.515, 4.316, 20.75], [-1.951, 1.544, 20.757], [-6.662, 4.313, 20.708], [-5.086, 1.543, 20.728], [-9.808, 4.307, 20.695], [-8.238, 1.536, 20.694], [-12.944, 4.315, 20.73], [-11.375, 1.537, 20.71], [-14.509, 5.24, 21.962], [-12.947, 2.465, 21.937], [-1.952, 5.24, 21.967], [-0.388, 2.468, 21.969], [-5.085, 5.241, 21.929], [-3.517, 2.468, 21.949], [-8.235, 5.239, 21.897], [-6.661, 2.467, 21.904], [-11.383, 5.239, 21.916], [-9.81, 2.466, 21.893], [-1.945, 3.392, 23.18], [-0.389, 0.619, 23.186], [-5.081, 3.394, 23.122], [-3.511, 0.622, 23.154], [-8.236, 3.392, 23.078], [-6.659, 0.623, 23.099], [-11.386, 3.393, 23.113], [-9.812, 0.62, 23.095], [-14.516, 3.394, 23.173], [-12.951, 0.621, 23.143], [-0.39, 4.312, 24.458], [-14.515, 1.544, 24.449], [-3.514, 4.314, 24.421], [-1.947, 1.545, 24.449], [-6.653, 4.321, 24.339], [-5.079, 1.547, 24.38], [-9.816, 4.32, 24.336], [-8.235, 1.552, 24.334], [-12.95, 4.312, 24.416], [-11.387, 1.546, 24.374]]}}, {"contact_face": "(111)", "contact_strains_percent": [1.9, -4.4], "area_angstrom2": 87.0, "formula": "C55Ge53Si52Ti66", "electron_barrier_eV": 0.61, "hole_barrier_eV": 0.43, "interface_energy_J_per_m2": 0.74, "k_mesh": [4, 2, 1], "largest_force_eV_per_angstrom": 0.086, "relaxation_settled": true, "thickest_mixed_layer_angstrom": 0.0, "contact_atoms": 121, "contact_atoms_over_3.6_angstrom_from_the_semiconductors": 82, "structure_from_the_learned_potential": {"lattice_angstrom": [[7.841, 0.0, 0.0], [0.0, 11.089, 0.0], [-0.676, 1.089, 40.51]], "species": ["Ti", "Ti", "Ti", "Ti", "Ti", "Ti", "Ti", "Ti", "Ti", "Ti", "Ti", "C", "C", "C", "C", "C", "C", "C", "C", "C", "C", "C", "Ti", "Ti", "Ti", "Ti", "Ti", "Ti", "Ti", "Ti", "Ti", "Ti", "Ti", "Ge", "Si", "Si", "Si", "Ge", "Si", "Ge", "Si", "Ge", "Ge", "Ge", "Si", "Si", "Si", "Ge", "Ge", "Si", "Ge", "Si", "Si", "Ge", "Si", "Ge", "Si", "Ge", "Si", "Si", "Si", "Si", "Ge", "Ge", "Ge", "Ge", "Si", "Si", "Si", "Si", "Ge", "Ge", "Ge", "Ge", "Si", "Si", "Si", "Si", "Ge", "Ge", "Ge", "Ge", "Si", "Si", "Si", "Si", "Ge", "Ge", "Ge", "Ge", "Si", "Si", "Si", "Si", "Ge", "Ge", "Ge", "Ge", "Si", "Si", "Si", "Si", "Ge", "Ge", "Ge", "Ge", "Si", "Si", "Si", "Si", "Ge", "Ge", "Ge", "Ge", "Si", "Ge", "Si", "Ge", "Ge", "Si", "Ge", "Si", "Si", "Ge", "Si", "Ge", "Ge", "Ge", "Si", "Si", "Ge", "Si", "Ge", "Si", "Si", "Ge", "Ge", "Ge", "Ti", "Ti", "Ti", "Ti", "Ti", "Ti", "Ti", "Ti", "Ti", "Ti", "Ti", "C", "C", "C", "C", "C", "C", "C", "C", "C", "C", "C", "Ti", "Ti", "Ti", "Ti", "Ti", "Ti", "Ti", "Ti", "Ti", "Ti", "Ti", "C", "C", "C", "C", "C", "C", "C", "C", "C", "C", "C", "Ti", "Ti", "Ti", "Ti", "Ti", "Ti", "Ti", "Ti", "Ti", "Ti", "Ti", "C", "C", "C", "C", "C", "C", "C", "C", "C", "C", "C", "Ti", "Ti", "Ti", "Ti", "Ti", "Ti", "Ti", "Ti", "Ti", "Ti", "Ti", "C", "C", "C", "C", "C", "C", "C", "C", "C", "C", "C"], "cartesian_positions_angstrom": [[6.803, 4.09, -16.537], [3.958, 3.064, -16.533], [1.818, 5.088, -16.521], [7.516, 7.107, -16.514], [1.107, 2.048, -16.514], [6.1, 1.048, -16.506], [4.667, 6.118, -16.497], [0.397, 10.131, -16.486], [5.372, 9.124, -16.483], [2.543, 8.121, -16.478], [3.246, 0.041, -16.466], [0.144, 5.434, -15.214], [7.29, 2.407, -15.19], [5.15, 4.443, -15.194], [2.303, 3.402, -15.18], [5.846, 7.452, -15.162], [4.437, 1.394, -15.148], [0.894, 8.44, -15.141], [6.574, 10.462, -15.126], [1.587, 0.377, -15.114], [3.733, 9.463, -15.094], [3.014, 6.444, -15.1], [0.604, 3.756, -14.157], [5.599, 2.759, -14.111], [7.038, 8.77, -14.1], [3.504, 4.714, -14.102], [1.324, 6.751, -14.08], [6.324, 5.781, -14.067], [2.728, 1.772, -14.051], [4.933, 10.848, -14.018], [2.03, 9.792, -14.002], [7.747, 0.743, -14.003], [4.192, 7.793, -13.962], [3.958, 2.771, -12.006], [6.206, 1.463, -12.003], [0.748, 2.298, -11.974], [2.05, 8.141, -11.946], [7.583, 4.731, -11.918], [4.927, 4.942, -11.928], [7.868, 9.929, -11.878], [5.809, 8.373, -11.862], [3.793, 9.899, -11.815], [2.086, 6.958, -9.85], [1.732, 1.395, -9.864], [4.145, 5.697, -9.844], [0.042, 5.712, -9.795], [3.716, 11.075, -9.753], [5.987, 7.186, -9.721], [5.821, 1.104, -9.697], [7.81, 10.884, -9.657], [3.952, 4.168, -7.966], [5.892, 2.757, -7.943], [1.939, 2.821, -7.942], [7.827, 4.202, -7.91], [2.008, 8.236, -7.799], [3.859, 9.723, -7.78], [5.87, 8.413, -7.73], [0.069, 9.608, -7.697], [0.032, 0.04, -5.86], [-0.021, 5.527, -5.894], [3.913, 0.047, -5.862], [3.927, 5.485, -5.919], [5.857, 6.911, -5.866], [5.896, 1.416, -5.917], [1.972, 6.865, -5.854], [1.972, 1.453, -5.923], [1.96, 2.772, -3.921], [1.96, 8.317, -3.921], [5.881, 2.772, -3.921], [5.881, 8.317, -3.921], [0.0, 9.703, -3.921], [0.0, 4.158, -3.921], [3.921, 9.703, -3.921], [3.921, 4.158, -3.921], [3.921, 5.545, -1.96], [3.921, 0.0, -1.96], [0.0, 5.545, -1.96], [0.0, 0.0, -1.96], [1.96, 1.386, -1.96], [1.96, 6.931, -1.96], [5.881, 1.386, -1.96], [5.881, 6.931, -1.96], [5.881, 8.317, 0.0], [5.881, 2.772, 0.0], [1.96, 8.317, 0.0], [1.96, 2.772, 0.0], [3.921, 4.158, 0.0], [3.921, 9.703, 0.0], [0.0, 4.158, 0.0], [0.0, 9.703, 0.0], [0.0, 0.0, 1.96], [0.0, 5.545, 1.96], [3.921, 0.0, 1.96], [3.921, 5.545, 1.96], [5.881, 6.931, 1.96], [5.881, 1.386, 1.96], [1.96, 6.931, 1.96], [1.96, 1.386, 1.96], [1.96, 2.772, 3.921], [1.96, 8.317, 3.921], [5.881, 2.772, 3.921], [5.881, 8.317, 3.921], [0.0, 9.703, 3.921], [0.0, 4.158, 3.921], [3.921, 9.703, 3.921], [3.921, 4.158, 3.921], [3.909, 5.586, 5.867], [3.918, -0.042, 5.911], [0.016, 5.545, 5.879], [-0.017, -0.009, 5.9], [1.971, 1.354, 5.87], [1.953, 6.962, 5.898], [5.854, 1.38, 5.88], [5.895, 6.932, 5.886], [5.825, 2.864, 7.767], [0.03, 4.085, 7.782], [2.023, 2.746, 7.812], [7.819, 9.693, 7.88], [3.876, 4.247, 7.842], [5.88, 8.262, 7.888], [3.932, 9.655, 7.904], [1.933, 8.311, 7.904], [0.021, 0.196, 9.681], [5.868, 1.505, 9.678], [7.775, 5.37, 9.768], [2.099, 1.366, 9.773], [5.862, 6.797, 9.802], [1.787, 6.898, 9.852], [4.077, 11.02, 9.875], [3.812, 5.557, 9.891], [7.826, 4.144, 11.84], [2.014, 2.564, 11.847], [3.826, 4.244, 11.892], [6.35, 7.822, 11.9], [5.794, 2.461, 11.903], [4.958, 10.005, 11.926], [1.008, 8.06, 11.928], [7.616, 10.76, 11.935], [3.833, 2.515, 13.951], [5.98, 0.499, 13.962], [1.68, 4.464, 13.985], [7.407, 6.521, 13.992], [0.969, 1.463, 14.012], [3.144, 10.538, 14.016], [4.548, 5.532, 14.082], [2.374, 7.526, 14.095], [0.271, 9.51, 14.096], [6.682, 3.513, 14.097], [5.26, 8.527, 14.102], [4.279, 0.801, 15.048], [2.862, 5.828, 15.096], [1.446, 10.883, 15.093], [7.145, 1.816, 15.109], [3.552, 8.878, 15.115], [2.151, 2.819, 15.11], [4.984, 3.843, 15.119], [6.427, 9.88, 15.126], [0.03, 4.836, 15.152], [5.74, 6.849, 15.162], [0.738, 7.833, 15.179], [2.634, 1.151, 16.441], [5.477, 2.149, 16.46], [1.205, 6.164, 16.474], [3.335, 4.156, 16.466], [7.618, 0.14, 16.467], [4.771, 10.231, 16.472], [0.503, 3.156, 16.474], [6.207, 5.183, 16.489], [1.921, 9.216, 16.496], [6.915, 8.193, 16.497], [4.064, 7.196, 16.498], [1.669, 4.492, 17.706], [6.656, 3.483, 17.7], [3.806, 2.48, 17.69], [2.382, 7.525, 17.711], [7.374, 6.513, 17.712], [4.516, 5.507, 17.704], [3.093, 10.554, 17.698], [0.242, 9.546, 17.711], [5.228, 8.537, 17.707], [0.958, 1.471, 17.694], [5.942, 0.47, 17.691], [0.714, 7.864, 18.988], [5.7, 6.855, 18.988], [2.849, 5.845, 18.98], [1.423, 10.89, 18.982], [6.412, 9.882, 18.981], [3.561, 8.874, 18.987], [2.138, 2.816, 18.977], [7.127, 1.812, 18.976], [4.273, 0.806, 18.975], [-0.002, 4.832, 18.983], [4.987, 3.827, 18.974], [1.176, 6.179, 20.242], [6.166, 5.169, 20.238], [3.315, 4.159, 20.237], [1.889, 9.207, 20.248], [6.879, 8.199, 20.244], [4.027, 7.19, 20.244], [2.602, 1.137, 20.242], [7.592, 0.131, 20.244], [4.739, 10.215, 20.243], [0.465, 3.149, 20.239], [5.454, 2.144, 20.237], [0.215, 9.543, 21.51], [5.203, 8.539, 21.502], [2.354, 7.527, 21.505], [0.93, 1.47, 21.506], [5.916, 0.465, 21.504], [3.065, 10.551, 21.51], [1.64, 4.497, 21.494], [6.631, 3.488, 21.495], [3.78, 2.477, 21.498], [7.343, 6.518, 21.494], [4.489, 5.508, 21.492], [0.689, 7.865, 22.784], [5.67, 6.859, 22.77], [2.824, 5.844, 22.772], [1.399, 10.882, 22.797], [6.386, 9.883, 22.785], [3.535, 8.875, 22.789], [2.113, 2.81, 22.781], [7.101, 1.804, 22.784], [4.246, 0.801, 22.79], [-0.025, 4.833, 22.767], [4.962, 3.819, 22.766]]}, "structure_relaxed_in_r2scan": {"lattice_angstrom": [[7.841, 0.0, 0.0], [0.0, 11.089, 0.0], [-0.653, 1.119, 40.366]], "species": ["Ti", "Ti", "Ti", "Ti", "Ti", "Ti", "Ti", "Ti", "Ti", "Ti", "Ti", "C", "C", "C", "C", "C", "C", "C", "C", "C", "C", "C", "Ti", "Ti", "Ti", "Ti", "Ti", "Ti", "Ti", "Ti", "Ti", "Ti", "Ti", "Ge", "Si", "Si", "Si", "Ge", "Si", "Ge", "Si", "Ge", "Ge", "Ge", "Si", "Si", "Si", "Ge", "Ge", "Si", "Ge", "Si", "Si", "Ge", "Si", "Ge", "Si", "Ge", "Si", "Si", "Si", "Si", "Ge", "Ge", "Ge", "Ge", "Si", "Si", "Si", "Si", "Ge", "Ge", "Ge", "Ge", "Si", "Si", "Si", "Si", "Ge", "Ge", "Ge", "Ge", "Si", "Si", "Si", "Si", "Ge", "Ge", "Ge", "Ge", "Si", "Si", "Si", "Si", "Ge", "Ge", "Ge", "Ge", "Si", "Si", "Si", "Si", "Ge", "Ge", "Ge", "Ge", "Si", "Si", "Si", "Si", "Ge", "Ge", "Ge", "Ge", "Si", "Ge", "Si", "Ge", "Ge", "Si", "Ge", "Si", "Si", "Ge", "Si", "Ge", "Ge", "Ge", "Si", "Si", "Ge", "Si", "Ge", "Si", "Si", "Ge", "Ge", "Ge", "Ti", "Ti", "Ti", "Ti", "Ti", "Ti", "Ti", "Ti", "Ti", "Ti", "Ti", "C", "C", "C", "C", "C", "C", "C", "C", "C", "C", "C", "Ti", "Ti", "Ti", "Ti", "Ti", "Ti", "Ti", "Ti", "Ti", "Ti", "Ti", "C", "C", "C", "C", "C", "C", "C", "C", "C", "C", "C", "Ti", "Ti", "Ti", "Ti", "Ti", "Ti", "Ti", "Ti", "Ti", "Ti", "Ti", "C", "C", "C", "C", "C", "C", "C", "C", "C", "C", "C", "Ti", "Ti", "Ti", "Ti", "Ti", "Ti", "Ti", "Ti", "Ti", "Ti", "Ti", "C", "C", "C", "C", "C", "C", "C", "C", "C", "C", "C"], "cartesian_positions_angstrom": [[6.815, 4.037, -16.522], [3.963, 3.019, -16.516], [1.82, 5.043, -16.521], [7.521, 7.058, -16.502], [1.11, 1.995, -16.499], [6.107, 1.006, -16.492], [4.679, 6.062, -16.489], [0.4, 10.08, -16.477], [5.384, 9.074, -16.479], [2.55, 8.073, -16.469], [3.246, -0.009, -16.467], [0.152, 5.379, -15.191], [7.3, 2.369, -15.153], [5.15, 4.405, -15.143], [2.304, 3.342, -15.149], [5.849, 7.399, -15.134], [4.45, 1.347, -15.122], [0.893, 8.395, -15.121], [6.589, 10.41, -15.105], [1.599, 0.33, -15.09], [3.735, 9.406, -15.082], [3.014, 6.399, -15.093], [0.614, 3.709, -14.132], [5.608, 2.71, -14.081], [7.042, 8.709, -14.065], [3.471, 4.688, -14.088], [1.326, 6.697, -14.069], [6.342, 5.735, -14.044], [2.751, 1.714, -14.033], [4.933, 10.784, -14.03], [2.03, 9.742, -13.988], [7.756, 0.686, -13.984], [4.2, 7.738, -13.949], [3.954, 2.818, -11.994], [6.173, 1.312, -12.055], [0.924, 2.269, -11.994], [2.122, 8.052, -11.972], [7.606, 4.722, -11.937], [4.837, 5.085, -11.95], [7.857, 9.984, -11.911], [5.831, 8.293, -11.847], [3.813, 9.871, -11.822], [2.05, 6.974, -9.828], [1.717, 1.37, -9.832], [4.113, 5.727, -9.825], [0.02, 5.687, -9.784], [3.724, 11.058, -9.748], [5.987, 7.194, -9.689], [5.829, 1.124, -9.713], [7.794, 10.855, -9.655], [3.953, 4.172, -7.965], [5.891, 2.758, -7.93], [1.936, 2.828, -7.927], [7.818, 4.201, -7.889], [1.997, 8.241, -7.777], [3.856, 9.72, -7.768], [5.875, 8.422, -7.7], [0.068, 9.615, -7.675], [0.033, 0.047, -5.852], [-0.023, 5.532, -5.884], [3.912, 0.043, -5.859], [3.924, 5.486, -5.915], [5.852, 6.908, -5.858], [5.89, 1.411, -5.913], [1.97, 6.863, -5.848], [1.974, 1.452, -5.917], [1.96, 2.772, -3.921], [1.96, 8.317, -3.921], [5.881, 2.772, -3.921], [5.881, 8.317, -3.921], [0.0, 9.703, -3.921], [0.0, 4.158, -3.921], [3.921, 9.703, -3.921], [3.921, 4.158, -3.921], [3.921, 5.545, -1.96], [3.921, 0.0, -1.96], [0.0, 5.545, -1.96], [0.0, 0.0, -1.96], [1.96, 1.386, -1.96], [1.96, 6.931, -1.96], [5.881, 1.386, -1.96], [5.881, 6.931, -1.96], [5.881, 8.317, 0.0], [5.881, 2.772, 0.0], [1.96, 8.317, 0.0], [1.96, 2.772, 0.0], [3.921, 4.158, 0.0], [3.921, 9.703, 0.0], [0.0, 4.158, 0.0], [0.0, 9.703, 0.0], [0.0, 0.0, 1.96], [0.0, 5.545, 1.96], [3.921, 0.0, 1.96], [3.921, 5.545, 1.96], [5.881, 6.931, 1.96], [5.881, 1.386, 1.96], [1.96, 6.931, 1.96], [1.96, 1.386, 1.96], [1.96, 2.772, 3.921], [1.96, 8.317, 3.921], [5.881, 2.772, 3.921], [5.881, 8.317, 3.921], [0.0, 9.703, 3.921], [0.0, 4.158, 3.921], [3.921, 9.703, 3.921], [3.921, 4.158, 3.921], [3.91, 5.595, 5.858], [3.917, -0.036, 5.904], [0.02, 5.546, 5.876], [-0.015, -0.016, 5.91], [1.967, 1.352, 5.865], [1.953, 6.965, 5.892], [5.857, 1.376, 5.875], [5.896, 6.934, 5.88], [5.825, 2.868, 7.749], [0.036, 4.079, 7.77], [2.034, 2.744, 7.803], [7.821, 9.686, 7.897], [3.876, 4.253, 7.821], [5.871, 8.276, 7.87], [3.925, 9.669, 7.892], [1.941, 8.307, 7.9], [0.03, 0.193, 9.698], [5.888, 1.53, 9.678], [7.784, 5.403, 9.728], [2.102, 1.382, 9.78], [5.859, 6.805, 9.769], [1.818, 6.901, 9.858], [4.108, 11.031, 9.869], [3.824, 5.526, 9.885], [7.76, 4.302, 11.85], [1.914, 2.558, 11.873], [3.766, 4.196, 11.888], [6.317, 7.797, 11.886], [5.805, 2.367, 11.934], [4.95, 9.996, 11.947], [0.987, 8.036, 11.906], [7.664, 11.025, 12.016], [3.847, 2.463, 13.944], [5.976, 0.488, 13.959], [1.692, 4.436, 13.973], [7.423, 6.483, 13.984], [1.003, 1.426, 14.026], [3.135, 10.529, 13.983], [4.58, 5.519, 14.04], [2.399, 7.509, 14.036], [0.274, 9.481, 14.036], [6.706, 3.5, 14.055], [5.267, 8.499, 14.082], [4.281, 0.777, 15.047], [2.888, 5.804, 15.049], [1.44, 10.839, 15.079], [7.157, 1.797, 15.076], [3.56, 8.862, 15.073], [2.172, 2.805, 15.095], [5.007, 3.816, 15.08], [6.432, 9.849, 15.088], [0.044, 4.812, 15.125], [5.75, 6.833, 15.132], [0.743, 7.802, 15.127], [2.649, 1.122, 16.448], [5.492, 2.13, 16.452], [1.212, 6.15, 16.453], [3.349, 4.135, 16.441], [7.629, 0.108, 16.45], [4.781, 10.215, 16.457], [0.516, 3.136, 16.462], [6.22, 5.155, 16.471], [1.925, 9.182, 16.466], [6.919, 8.173, 16.475], [4.071, 7.162, 16.481], [1.685, 4.472, 17.65], [6.669, 3.465, 17.645], [3.821, 2.459, 17.633], [2.397, 7.502, 17.651], [7.388, 6.493, 17.656], [4.53, 5.487, 17.647], [3.103, 10.53, 17.643], [0.254, 9.522, 17.651], [5.239, 8.515, 17.649], [0.969, 1.45, 17.642], [5.954, 0.447, 17.634], [0.728, 7.84, 18.932], [5.717, 6.832, 18.93], [2.864, 5.818, 18.924], [1.439, 10.865, 18.928], [6.429, 9.858, 18.93], [3.577, 8.85, 18.928], [2.152, 2.797, 18.925], [7.144, 1.789, 18.925], [4.29, 0.783, 18.926], [0.016, 4.814, 18.929], [5.003, 3.804, 18.921], [1.195, 6.159, 20.164], [6.184, 5.15, 20.162], [3.334, 4.14, 20.159], [1.908, 9.186, 20.172], [6.897, 8.179, 20.167], [4.046, 7.17, 20.169], [2.62, 1.118, 20.167], [7.609, 0.112, 20.168], [4.757, 10.195, 20.167], [0.483, 3.132, 20.164], [5.472, 2.124, 20.164], [0.238, 9.525, 21.411], [5.226, 8.516, 21.403], [2.376, 7.51, 21.406], [0.952, 1.45, 21.406], [5.937, 0.446, 21.406], [3.089, 10.53, 21.412], [1.661, 4.474, 21.399], [6.653, 3.469, 21.397], [3.801, 2.459, 21.402], [7.364, 6.497, 21.396], [4.512, 5.49, 21.395], [0.712, 7.846, 22.685], [5.693, 6.838, 22.674], [2.847, 5.825, 22.678], [1.422, 10.866, 22.7], [6.41, 9.861, 22.691], [3.559, 8.856, 22.692], [2.139, 2.795, 22.685], [7.127, 1.789, 22.695], [4.273, 0.783, 22.696], [-0.003, 4.816, 22.67], [4.984, 3.803, 22.677]]}}], "notes_on_the_results": {"notes": ["the search could add or remove atoms at the chemical potentials given, as if from a reservoir, and the interface energy includes what that gained; had the two crystals been their only source, with pure elements left over, the same cells would give 1.61 J/m², or less if those elements reacted in turn"]}, "run_times": ["structure search with the learned potential PET-MAD, 9 runs (105 to 293 atoms): 631 to 1,649 s each on 16 vCPUs (AMD EPYC, Intel Xeon).", "r²SCAN relaxation in our DFT code, 2 runs (226 to 231 atoms): 1,049 to 1,677 s each on 16 vCPUs (Intel Xeon).", "r²SCAN single point in our DFT code (231 atoms): 545 s on 60 vCPUs (Intel Xeon).", "r²SCAN single point in our DFT code (226 atoms): 115 s on 60 vCPUs (Intel Xeon)."]}